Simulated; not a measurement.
{"formula": "C17H19ClN2O3", "space_group": "C2", "property": "band gap under pressure", "method": {"name": "r²SCAN+rVV10, from cells of slightly less and more volume with the shape and atoms relaxed, at 0 K", "program": "dft", "known_error": "In our tests of r²SCAN on nine mostly stiff crystals without moments, the gap's dE/d ln V was on average 1.0 eV from the measured one and its dE/dP 7 meV per GPa, though a soft crystal's error per GPa can be many times that."}, "notes": ["Its molecules, chains or layers are only weakly bound to one another, so the modulus, and any slope per GPa, is rough.", "The remaining notes are on the crystal's structure and ground state.", "In a crystal of molecules, the gap in r²SCAN+rVV10 was typically 35 to 45% narrower than by G₀W₀ in our tests."], "caution": "Some of these results are doubtful; see the notes after them.", "structure": {"cell": {"a": 14.925, "b": 9.379, "c": 5.316, "beta": 91.89}, "sites": [["C", "2a", 0, 0, 0], ["C", "4c", 0.0269, 0.7755, 0.9], ["C", "4c", 0.0981, 0.9658, 0.6433], ["C", "4c", 0.1061, 0.112, 0.5997], ["C", "4c", 0.1433, 0.8691, 0.4955], ["C", "4c", 0.1596, 0.16, 0.4109], ["C", "4c", 0.189, 0.5251, 0.0563], ["C", "4c", 0.1981, 0.9174, 0.3064], ["C", "4c", 0.2072, 0.0637, 0.265], ["H", "2a", 0, 0.1156, 0], ["H", "4c", 0.0047, 0.3813, 0.1482], ["H", "4c", 0.0509, 0.6869, 0.7922], ["H", "4c", 0.0712, 0.1896, 0.711], ["H", "4c", 0.1373, 0.7554, 0.5258], ["H", "4c", 0.1496, 0.5901, 0.1809], ["H", "4c", 0.1441, 0.4614, 0.9347], ["H", "4c", 0.1646, 0.2732, 0.3744], ["H", "4c", 0.2329, 0.8401, 0.1943], ["H", "4c", 0.2333, 0.4552, 0.1681], ["O", "2a", 0, 0.3194, 0], ["O", "4c", 0.2402, 0.6217, 0.9104], ["N", "4c", 0.0433, 0.9162, 0.8396], ["Cl", "2b", 0, 0.4903, 0.5]], "relaxed_in": "r²SCAN+rVV10", "starting_structure": "a measured one from the Crystallography Open Database"}, "values": {"gap_slope_with_pressure_meV_per_GPa": -10.2, "gap_slope_with_log_volume_eV": 0.17, "least_direct_gap_slope_with_log_volume_eV": -0.17, "hydrostatic_bulk_modulus_GPa": 16.1}, "ground_state": {"method": "r²SCAN+rVV10", "program": "dft", "energy_above_hull_meV_per_atom": 210, "band_gap_eV": 3.08, "magnetic_order": "none"}, "notes_on_the_results": {"notes": ["With 2% less and more volume (steps of 0.02 in ln V), and the shape and atoms relaxed, the pressure changes by +0.35 and −0.30 GPa, which is a bulk modulus of 16.1 GPa. Each 1% of volume changes a by 0.52%, b by 0.29% and c by 0.18%, and the angles too.", "The r²SCAN+rVV10 gap changes by −4 meV when squeezed and by +3 meV when stretched, so dE/d ln V is 0.17 eV and dE/dP is −10.2 meV per GPa.", "The least direct gap changes by +3 meV when squeezed and by −4 meV when stretched, so its dE/d ln V is −0.17 eV and its dE/dP is 10.5 meV per GPa.", "A slope of under 1 eV in the volume is within the method's error, so even its sign is unsure.", "The remaining notes are on the crystal's structure and ground state.", "Its volume ends 7% smaller than in the measured structure from which it began. The calculation leaves out thermal and zero-point expansion."]}, "run_times": {"this_property": ["r²SCAN+rVV10 relaxation in a fixed cell, 9 runs (42 atoms, 96 k-points): from 28 s (2 steps) to 1.8 min (10 steps) on 16 vCPUs (Intel Xeon), summing to 8.5 min.", "r²SCAN+rVV10 single point with band energies, 3 runs (42 atoms, 30 k-points, bands at 34 k-points): 13 to 16 s each on 16 vCPUs (Intel Xeon), summing to 44 s.", "Together these used 2.5 vCPU-hours."]}}